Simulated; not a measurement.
{"formula": "La5Pt2Al3", "space_group": "Cmcm", "property": "electric field gradients and quadrupole couplings", "method": {"name": "r²SCAN", "program": "dft", "known_error": "These runs use's own PAW data, which differ from the ground state's."}, "notes": ["The gradients are for atoms at rest. Vzz is the tensor's principal value of largest size. A coupling is the size of eQVzz/h, for the isotope's tabulated quadrupole moment Q (Stone, IAEA, INDC(NDS)-0833, 2021). A site's number counts its element's sites in the structure's order.", "Spin–orbit coupling is left out, which can move the gradients at and beside Pt. In our tests it moved some heavy elements' by next to nothing, and Bi's in Bi₂Se₃ by over half.", "We haven't compared a gradient at Pt with measurement, so the known error doesn't cover it."], "caution": "Some of these results are doubtful; see the notes after them.", "structure": {"cell": {"a": 14.419, "b": 7.143, "c": 10.594}, "sites": [["La", "4c", 0, 0.1196, 0.25], ["La", "8e", 0.3698, 0, 0], ["La", "8g", 0.2148, 0.7609, 0.25], ["Pt", "8f", 0, 0.183, 0.5631], ["Al", "4c", 0, 0.6042, 0.25], ["Al", "8e", 0.1477, 0, 0]], "relaxed_in": "r²SCAN", "starting_structure": "a guess, made by putting other elements into another crystal's structure, and relaxing or resizing it with learned potentials"}, "values": {"sites": {"La1": {"Vzz_1e21_V_per_m2": -10.4, "asymmetry": 0.99, "isotope": "139La", "quadrupole_coupling_size_MHz": 52.0, "highest_NQR_line_MHz": 9.97}, "La2": {"Vzz_1e21_V_per_m2": 12.4, "asymmetry": 0.32, "isotope": "139La", "quadrupole_coupling_size_MHz": 61.7, "highest_NQR_line_MHz": 13.1}, "La3": {"Vzz_1e21_V_per_m2": -12.3, "asymmetry": 0.84, "isotope": "139La", "quadrupole_coupling_size_MHz": 61.5, "highest_NQR_line_MHz": 12.2}, "Pt": {"Vzz_1e21_V_per_m2": 46.4, "asymmetry": 0.04, "Vzz_axis": "at 80° to its shortest bond (to Al)"}, "Al1": {"Vzz_1e21_V_per_m2": -2.29, "asymmetry": 0.61, "isotope": "27Al", "quadrupole_coupling_size_MHz": 8.11, "highest_NQR_line_MHz": 2.29}, "Al2": {"Vzz_1e21_V_per_m2": 1.74, "asymmetry": 0.78, "isotope": "27Al", "quadrupole_coupling_size_MHz": 6.18, "highest_NQR_line_MHz": 1.69}}}, "ground_state": {"method": "r²SCAN", "program": "dft", "energy_above_hull_meV_per_atom": 47, "magnetic_order": "none"}, "notes_on_the_results": {"notes": ["Among the atoms of Pt, Vzz lies along 2 different directions.", "By Löwdin's projections in the DFT code, Pt's d orbitals hold 8.97 electrons, and dxy + dx²−y² − (dxz + dyz)/2 − dz² is −0.06, with z along the axis of Vzz. These counts move charge from anions to cations, so they compare only between sites with like neighbours, and to about 0.03 electron. A positive imbalance makes Vzz more positive, but uneven p orbitals, which aren't counted, often outweigh it.", "The gradient at Pt is what is left of large parts that cancel.", "At La1, La2, La3, Al1 and Al2, a coarser mesh of k-points may change the gradient by up to a quarter, or by 0.04 × 10²¹ V/m² where it is small.", "Where the asymmetry is near 1, Vzz's sign and axis say little."]}, "run_times": {"this_property": ["r²SCAN single point with electric field gradients (20 atoms, 400 k-points): 3.2 min on 4 vCPUs (Intel Xeon).", "r²SCAN single point with electric field gradients on a coarser k-mesh as a check (20 atoms, 192 k-points): 2.2 min on 4 vCPUs (Intel Xeon).", "r²SCAN single point (20 atoms, 192 k-points): 32 s on 16 vCPUs (Intel Xeon).", "Together these used 30 vCPU-minutes."]}}